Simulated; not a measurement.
{"formula": "InGeIrO6", "space_group": "P-31c", "property": "magnetic ordering temperature, exchange couplings and magnons", "method": {"name": "r²SCAN fit to collinear orders' energies, with a classical Monte Carlo", "program": "The DFT code and UppASD 6.0.2", "known_error": "On insulators in our tests, it came within a quarter of the measured ordering temperature for 8 of 17, and was mostly too high."}, "notes": ["The couplings are from the energies of collinear orders, with the relaxed crystal held. 11 runs were made, in cells of up to 36 atoms. The k-meshes have 48 to 144 points.", "The Curie–Weiss temperature is much rougher than an ordering temperature, and can have the wrong sign where couplings compete.", "A coupling's neighbours are the number of such pairs that an atom of its first site has, on average.", "With the same couplings, quantum spins S would have mean-field and Curie–Weiss temperatures (S + 1)/S times as large as these classical ones.", "The values leave out spin–orbit coupling.", "The remaining notes are on the crystal's structure and ground state.", "With spin–orbit coupling a gap in r²SCAN is usually too narrow, so it needn't be nearer the real one than the gap without.", "The magnetic orders were compared without spin–orbit coupling, which is strong on Ir, and can change which is lowest.", "r²SCAN can choose the wrong magnetic order, or give one to a crystal that really has none."], "caution": "Some of these results are doubtful; see the notes after them.", "structure": {"cell": {"a": 5.054, "c": 9.058}, "sites": [["In", "2b", 0, 0, 0], ["Ge", "2c", "1/3", "2/3", 0.25], ["Ir", "2d", "2/3", "1/3", 0.25], ["O", "12i", 0.0095, 0.3615, 0.1367]], "relaxed_in": "r²SCAN", "starting_structure": "a calculated one from the Alexandria database"}, "values": {"neel_temperature_K": 356, "mean_field_temperature_K": 505, "curie_weiss_temperature_K": 392, "model_keeps_the_order": true, "magnon_bandwidth_meV": 188, "fastest_magnon_speed_km_per_s": 22, "slowest_magnon_speed_km_per_s": 10, "mean_spins_with_what_they_induce_μB": {"Ir": 2.0}, "chief_couplings": [{"pair": "Ir–Ir", "distance_Å": 5.05, "neighbours": 6, "spins": "parallel", "J_meV": 19.3}, {"pair": "Ir–Ir", "distance_Å": 5.39, "neighbours": 6, "spins": "opposed", "J_meV": -3.2}, {"pair": "Ir–Ir", "distance_Å": 7.39, "neighbours": 6, "spins": "opposed", "J_meV": 0.8}]}, "ground_state": {"method": "r²SCAN", "program": "dft", "energy_above_hull_meV_per_atom": 37, "magnetic_order": "antiferromagnetic"}, "notes_on_the_results": {"notes": ["They are fitted to E = −Σ J e·e over pairs of unit vectors, so a positive J favours parallel spins. There are 4 couplings, out to 9.1 Å, which take in those of longer bonds. Of the couplings, 1 is too small to tell from none, and taken as none. The fit has no separate term for 3 bonds within that reach. The fit misses the energies by 0.48 meV per spin, where those energies span 90 meV per spin.", "All of one atom's couplings add up to: Ir +130 meV. In such a sum each counts as positive where it favours this order. In the model, parallel spins lie 15 meV per spin above this order, with the structure held.", "In the model this order is stable against every small turn, so no spiral, canting or other order lies lower.", "The magnons are from linear spin-wave theory without anisotropy. The highest magnons lie above this calculation's gap of about 0.17 eV, though the theory assumes that they lie far below the electrons' own excitations. So their bandwidth may be far too high.", "The remaining notes are on the crystal's structure and ground state.", "Without a U, the gap in r²SCAN of a compound with moments on an open d shell can be several times too narrow.", "By the formula's charges, its Ir has four 5d electrons, and in an octahedron spin–orbit coupling usually leaves such an ion with no moment (J = 0). So the real crystal may well have no moments on Ir, and no order of them. In our tests K₂OsBr₆ and Ba₂YIrO₆ kept their moments even with the coupling, though both are really non-magnetic (Warzanowski et al., doi:10.1103/PhysRevB.108.125120, 2023; and Hammerath et al., arXiv:1707.06027, 2017)."]}, "run_times": {"this_property": ["r²SCAN single point, 2 runs (18 atoms, 144 k-points, spin-polarised): 24 to 35 s each on 4 vCPUs (AMD EPYC).", "r²SCAN single point, 9 runs (36 atoms, spin-polarised): from 14 s (75 k-points) to 36 s (54 k-points) on 16 vCPUs (AMD EPYC), summing to 3.2 min.", "UppASD, classical Heisenberg Monte Carlo temperature scan with the model's ground state and spin waves (2 spins and 18 couplings per cell, supercells of some thousands of spins): 20 s on 16 vCPUs (AMD EPYC).", "Together these used 61 vCPU-minutes."]}}